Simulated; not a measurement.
{"material": "amorphous SiO₂/largely crystalline HfO₂ with an oxide layer of 75% P and 25% Dy", "family": "dipole layers between amorphous silica and largely crystalline hafnia", "design": {"dopant": "Dy", "codopant": "P", "share": 75}, "added_cations_1e14_per_cm2": {"Dy": 1.81, "P": 5.44}, "method": "Learned potentials made this structure. NEP89 quenched the two films, and PET-MAD relaxed them, and then, with every mass set to 25 u, melted the middle of the stack at 5000 K, held it at 3200 K for 4.5 ps, cooled it to 1400 K in 9 ps and then to 100 K, and relaxed it. r²SCAN in our DFT code at 500 eV (PAW, Γ point, dipole correction) then relaxed it for up to 12 steps, towards 0.12 eV/Å. Atoms tagged 0 stayed where the potentials put them, and those tagged 2 moved as one body. The undoped stacks' and crystalline oxides' values were calculated beforehand in our DFT code, with the same PAW files. A threshold shift is the vacuum step of a blank, which is the same stack with a layer of HfO₂, less this stack's. The learned potential is poor for open 4f shells, so it melted Y in place of Dy, and only the DFT relaxation tells the two apart. There Dy is trivalent, with its 4f electrons held in the core, so their levels are left out of the gap. In trials with P alone, no chain of bonds joined the silica to the hafnia in 3 of 16 cells. The shift of such a cell is that of two separate faces with the oxide between them, and not of a bonded gate stack.", "check_against_measurements": "This method missed its check: for six elements, differences between mean shifts were 0.32 V off, where 0.25 was allowed and predicting no change gives 0.44. That supports a large change's direction, and not its size. The other quantities are unchecked. Measured with Dy alone, in other stacks: about −0.25 V from a 1 nm cap, of which an unknown share reached the interface (Van Elshocht et al., Journal of Vacuum Science and Technology B 27, 209, 2009). No measured shift was compared for P.", "limits": "There is no silicon channel, gate metal or fixed charge, and the layer was put at the interface by hand. The potentials have no explicit long-range electrostatics. PET-MAD's energies favour large dipoles more than r²SCAN's do, so it probably exaggerates differences between layers. The slab's free faces can set its gap. The melt's height is fixed by an assumed volume for each oxide, which the added thickness mostly repeats.", "note": "This is one small glass. Its step scatters from glass to glass by 0.6 to 1.2 V, depending on the layer, so only the mean of many is a prediction. A state's shares are as our DFT code divides it among the atoms, and another division would give other shares.", "caution": "Some of these results are doubtful; see the notes after them.", "zero_of_the_shifts": "The blank only adds HfO₂ to HfO₂, which should shift nothing, yet its vacuum step lies 0.26 ± 0.05 V from that of the stack with no layer, for an unknown cause. So the zero of these shifts is unsure by about that much, and those from the blank were mostly more negative than the measured ones.", "threshold_shift_of_all_cells_V": {"mean": -0.463, "standard_error": 0.103, "cells": 126, "mean_from_the_stack_with_no_layer": -0.189}, "r2SCAN": {"vacuum_step_hafnia_less_silica_eV": -1.018, "slab_gap_eV": 3.781, "highest_filled_state_shares": {"O": 0.96, "Si": 0.0, "Hf": 0.04, "P": 0.0, "Dy": 0.0}, "lowest_empty_state_shares": {"O": 0.43, "Si": 0.0, "Hf": 0.56, "P": 0.0, "Dy": 0.0}, "threshold_shift_V": 0.102, "largest_force_left_eV_per_angstrom": 0.117, "dopants": {"Dy": {"effective_coordination_number": 5.47, "oxygen_bond_angstrom": 2.317, "share_of_its_oxygens_on_Si": 0.08, "share_of_its_oxygens_on_Hf": 0.54}, "P": {"effective_coordination_number": 3.9, "oxygen_bond_angstrom": 1.538, "share_of_its_oxygens_on_Si": 0.18, "share_of_its_oxygens_on_Hf": 0.45}}, "Si_O_Si_bridges": 44, "oxygens_on_one_Si": 8, "O_O_bonds": 0}, "structure_from_the_learned_potentials": {"cell_angstrom": [10.5, 10.5, 31.0], "elements": "O O O O O O O O O O Si O O Si O Si O Si Si Si O O Si O Si Si O O O O O O O O O Si Si Si Si O O O O Si Si Si Si O O O O O O Si O Si Si Si O Si Si O O O Si O O O O O O O O O Hf O O Hf O O O O Hf Hf O Hf Hf O O O O O O O Hf Hf Hf O O O Hf O O O O Hf O O O O O Hf Hf O O O O Hf O O O Hf Hf O O Hf Hf O O O Hf O Hf O O Hf Hf O Hf O Hf O O O P O O O O Dy O O P O Dy P O P O O O O O O O O P P O O", "tags": "11111101011001100110110011000111111010000000110010101101010001010100000021221212222211112112111112211221111222121222221121212211222221111121221111111111111111111111111111", "positions_angstrom": [[2.36, 6.547, 12.921], [5.063, 6.88, 13.125], [9.331, 9.662, 11.136], [1.116, 0.548, 10.534], [9.651, 4.944, 11.28], [0.562, 2.82, 11.727], [4.453, 9.65, 7.133], [7.45, 1.015, 13.181], [8.537, 1.467, 6.684], [8.42, 7.22, 10.585], [3.852, 5.925, 12.502], [7.376, 3.233, 5.371], [0.946, 4.693, 7.373], [3.635, 2.712, 12.876], [5.938, 0.252, 11.022], [6.876, 3.673, 9.294], [5.668, 2.308, 6.896], [5.947, 0.579, 12.609], [1.576, 2.118, 10.694], [7.638, 4.477, 6.412], [7.361, 4.795, 10.317], [7.0, 2.128, 9.751], [7.037, 1.801, 6.156], [3.736, 7.984, 9.192], [10.137, 3.917, 12.383], [10.308, 10.247, 9.947], [4.227, 7.091, 6.785], [0.634, 2.072, 6.964], [2.06, 8.692, 7.266], [6.74, 1.88, 18.451], [3.937, 4.349, 12.908], [4.053, 6.02, 10.882], [0.084, 1.004, 20.345], [8.866, 3.079, 13.024], [10.325, 7.479, 12.341], [10.15, 5.696, 7.397], [8.954, 8.188, 11.76], [1.544, 3.213, 7.702], [5.978, 0.838, 9.543], [6.539, 0.26, 5.779], [0.088, 8.867, 9.098], [5.784, 6.479, 8.761], [7.687, 3.846, 7.91], [4.573, 2.698, 8.022], [5.997, 8.134, 12.56], [4.852, 7.094, 9.96], [0.469, 8.68, 7.516], [9.09, 5.178, 6.271], [5.729, 8.026, 10.95], [5.279, 3.87, 8.936], [5.539, 9.6, 13.169], [10.352, 9.984, 6.741], [3.02, 2.298, 11.404], [9.776, 10.151, 20.162], [9.738, 0.863, 8.871], [0.766, 6.513, 13.263], [5.798, 6.813, 7.154], [8.709, 5.694, 10.246], [4.536, 1.378, 8.978], [9.944, 0.983, 7.271], [3.575, 8.362, 7.603], [7.647, 8.187, 12.764], [6.461, 5.6, 6.325], [2.732, 2.255, 14.103], [6.073, 9.755, 6.996], [5.043, 1.855, 12.954], [9.519, 5.755, 8.89], [6.605, 8.215, 6.844], [3.15, 3.108, 7.361], [6.627, 10.364, 8.411], [1.504, 2.949, 9.29], [10.481, 7.232, 6.999], [4.693, 1.356, 23.812], [8.373, 6.64, 15.544], [1.191, 8.078, 25.201], [1.188, 9.332, 23.618], [6.365, 0.145, 22.109], [6.44, 5.493, 24.101], [6.168, 5.298, 21.819], [1.193, 6.606, 23.813], [6.439, 4.118, 25.571], [8.187, 9.334, 23.618], [9.941, 5.495, 24.101], [4.693, 2.826, 25.203], [5.37, 10.165, 19.903], [3.982, 3.716, 18.131], [1.193, 7.765, 21.883], [10.453, 9.048, 21.159], [8.19, 6.609, 23.811], [6.154, 2.746, 21.679], [5.784, 4.431, 17.18], [1.194, 4.08, 23.621], [7.9, 7.285, 20.948], [2.682, 4.683, 17.035], [3.918, 8.714, 19.432], [1.542, 4.518, 21.063], [2.013, 1.297, 19.947], [2.943, 1.678, 25.629], [2.94, 4.119, 25.579], [7.908, 5.647, 18.396], [6.853, 8.962, 21.15], [9.936, 1.68, 25.628], [2.943, 6.93, 25.629], [4.195, 1.993, 19.619], [3.068, 4.759, 19.735], [7.356, 3.722, 18.163], [5.07, 7.919, 21.058], [6.44, 9.37, 25.576], [8.191, 1.361, 23.803], [4.691, 6.608, 23.81], [2.071, 2.738, 21.334], [9.938, 0.244, 24.102], [4.82, 1.154, 21.389], [6.44, 6.927, 25.628], [9.941, 6.929, 25.627], [4.697, 9.333, 23.616], [4.688, 4.081, 23.62], [2.94, 0.244, 24.101], [2.836, 5.818, 22.016], [3.076, 0.323, 21.75], [1.19, 1.356, 23.818], [4.446, 6.026, 20.659], [4.692, 8.078, 25.201], [0.206, 4.661, 19.486], [2.941, 9.371, 25.57], [8.191, 2.828, 25.197], [5.224, 0.768, 18.057], [0.006, 6.071, 21.686], [8.191, 4.085, 23.615], [6.445, 1.677, 25.626], [8.19, 8.078, 25.202], [9.939, 4.121, 25.572], [6.443, 0.241, 24.1], [2.739, 10.234, 18.892], [8.589, 2.026, 15.208], [0.887, 4.204, 17.582], [9.032, 5.971, 20.075], [2.455, 7.727, 20.408], [1.191, 2.829, 25.205], [5.818, 0.124, 16.101], [2.942, 5.491, 24.106], [9.936, 9.371, 25.573], [1.802, 2.546, 18.347], [4.035, 2.012, 17.015], [6.529, 4.023, 21.014], [0.46, 3.079, 15.81], [9.984, 0.797, 13.489], [5.659, 4.303, 19.727], [7.969, 4.045, 20.444], [6.378, 6.792, 17.14], [3.484, 9.838, 15.524], [9.934, 7.356, 18.939], [9.82, 6.839, 15.852], [9.988, 8.242, 16.626], [2.271, 1.246, 15.861], [9.808, 2.123, 16.234], [4.702, 6.821, 18.793], [9.327, 8.434, 18.042], [4.763, 9.156, 17.597], [9.937, 9.746, 18.549], [9.169, 2.934, 17.411], [10.466, 0.802, 16.46], [7.823, 8.4, 17.935], [8.207, 10.14, 20.356], [0.374, 7.113, 14.745], [0.356, 4.937, 13.413], [8.795, 1.623, 13.637], [4.867, 9.409, 16.003], [5.467, 8.099, 15.531], [10.396, 5.752, 16.732]]}, "structure_after_r2SCAN": {"cell_angstrom": [10.5, 10.5, 31.0], "elements": "O O O O O O O O O O Si O O Si O Si O Si Si Si O O Si O Si Si O O O O O O O O O Si Si Si Si O O O O Si Si Si Si O O O O O O Si O Si Si Si O Si Si O O O Si O O O O O O O O O Hf O O Hf O O O O Hf Hf O Hf Hf O O O O O O O Hf Hf Hf O O O Hf O O O O Hf O O O O O Hf Hf O O O O Hf O O O Hf Hf O O Hf Hf O O O Hf O Hf O O Hf Hf O Hf O Hf O O O P O O O O Dy O O P O Dy P O P O O O O O O O O P P O O", "tags": "11111101011001100110110011000111111010000000110010101101010001010100000021221212222211112112111112211221111222121222221121212211222221111121221111111111111111111111111111", "positions_angstrom": [[2.345, 6.563, 12.885], [5.035, 6.921, 13.132], [9.319, 9.67, 11.128], [1.109, 0.557, 10.54], [9.632, 4.976, 11.296], [0.528, 2.847, 11.711], [4.453, 9.65, 7.133], [7.442, 1.064, 13.291], [8.537, 1.467, 6.684], [8.404, 7.234, 10.582], [3.844, 5.944, 12.501], [7.376, 3.233, 5.371], [0.946, 4.693, 7.373], [3.646, 2.729, 12.904], [6.001, 0.272, 11.036], [6.876, 3.673, 9.294], [5.668, 2.308, 6.896], [5.976, 0.617, 12.621], [1.56, 2.13, 10.707], [7.638, 4.477, 6.412], [7.357, 4.8, 10.312], [7.004, 2.128, 9.734], [7.037, 1.801, 6.156], [3.736, 7.984, 9.192], [10.121, 3.944, 12.39], [10.306, 10.249, 9.949], [4.227, 7.091, 6.785], [0.634, 2.072, 6.964], [2.06, 8.692, 7.266], [6.808, 2.05, 18.558], [3.92, 4.371, 12.923], [4.069, 6.02, 10.885], [0.395, 1.036, 20.393], [8.862, 3.103, 13.048], [10.296, 7.495, 12.356], [10.15, 5.696, 7.397], [8.932, 8.203, 11.76], [1.544, 3.213, 7.702], [5.978, 0.838, 9.543], [6.539, 0.26, 5.779], [0.088, 8.867, 9.098], [5.784, 6.479, 8.761], [7.687, 3.846, 7.91], [4.573, 2.698, 8.022], [5.974, 8.171, 12.564], [4.854, 7.1, 9.962], [0.469, 8.68, 7.516], [9.09, 5.178, 6.271], [5.709, 8.052, 10.953], [5.279, 3.87, 8.936], [5.529, 9.644, 13.172], [10.352, 9.984, 6.741], [2.985, 2.308, 11.453], [10.055, 10.21, 20.231], [9.738, 0.863, 8.871], [0.76, 6.534, 13.256], [5.798, 6.813, 7.154], [8.699, 5.709, 10.243], [4.536, 1.378, 8.978], [9.944, 0.983, 7.271], [3.575, 8.362, 7.603], [7.624, 8.209, 12.761], [6.461, 5.6, 6.325], [2.821, 2.25, 14.18], [6.073, 9.755, 6.996], [5.068, 1.9, 12.916], [9.519, 5.755, 8.89], [6.605, 8.215, 6.844], [3.15, 3.108, 7.361], [6.627, 10.364, 8.411], [1.504, 2.949, 9.29], [10.481, 7.232, 6.999], [4.944, 1.48, 23.941], [8.487, 6.732, 15.669], [1.441, 8.202, 25.33], [1.439, 9.455, 23.747], [6.634, 0.261, 22.23], [6.69, 5.617, 24.23], [6.431, 5.422, 21.957], [1.444, 6.73, 23.943], [6.69, 4.242, 25.7], [8.438, 9.457, 23.748], [10.191, 5.619, 24.23], [4.943, 2.95, 25.332], [5.656, 10.291, 20.002], [4.208, 3.874, 18.232], [1.459, 7.872, 22.014], [10.692, 9.105, 21.25], [8.441, 6.733, 23.94], [6.398, 2.878, 21.793], [5.977, 4.601, 17.291], [1.444, 4.204, 23.75], [8.161, 7.423, 21.027], [2.854, 4.851, 17.211], [4.21, 8.816, 19.541], [1.769, 4.666, 21.152], [2.3, 1.435, 20.025], [3.193, 1.802, 25.758], [3.191, 4.243, 25.709], [8.11, 5.751, 18.516], [7.128, 9.115, 21.236], [10.186, 1.804, 25.758], [3.193, 7.054, 25.758], [4.399, 2.173, 19.742], [3.33, 4.877, 19.89], [7.531, 3.84, 18.245], [5.34, 8.047, 21.164], [6.69, 9.494, 25.706], [8.442, 1.485, 23.932], [4.941, 6.732, 23.939], [2.203, 2.864, 21.394], [10.189, 0.368, 24.231], [5.108, 1.271, 21.465], [6.69, 7.051, 25.757], [10.191, 7.053, 25.756], [4.947, 9.456, 23.745], [4.938, 4.205, 23.749], [3.191, 0.368, 24.23], [3.052, 6.004, 22.131], [3.348, 0.471, 21.804], [1.44, 1.48, 23.947], [4.701, 6.147, 20.814], [4.943, 8.201, 25.33], [0.449, 4.771, 19.559], [3.191, 9.494, 25.699], [8.441, 2.952, 25.326], [5.331, 0.87, 18.132], [0.252, 6.189, 21.783], [8.441, 4.209, 23.744], [6.696, 1.8, 25.755], [8.44, 8.202, 25.331], [10.19, 4.245, 25.702], [6.693, 0.365, 24.23], [3.234, 10.478, 18.856], [8.728, 2.092, 15.253], [1.066, 4.28, 17.656], [9.264, 6.077, 20.18], [2.699, 7.932, 20.51], [1.441, 2.953, 25.334], [5.992, 0.236, 16.181], [3.192, 5.615, 24.235], [10.186, 9.495, 25.703], [1.978, 2.604, 18.373], [4.228, 2.196, 17.084], [6.787, 4.156, 21.136], [0.605, 3.166, 15.873], [9.978, 0.804, 13.46], [5.917, 4.453, 19.859], [8.225, 4.159, 20.58], [6.577, 6.957, 17.26], [3.672, 9.912, 15.773], [10.186, 7.403, 18.995], [9.952, 6.894, 15.914], [10.195, 8.289, 16.683], [2.448, 1.333, 16.023], [9.955, 2.203, 16.276], [4.925, 6.91, 18.94], [9.581, 8.492, 18.118], [5.145, 9.148, 17.704], [10.231, 9.788, 18.622], [9.294, 2.994, 17.455], [10.62, 0.888, 16.511], [8.076, 8.499, 18.044], [8.486, 10.27, 20.422], [0.433, 7.152, 14.746], [0.341, 4.962, 13.424], [8.82, 1.655, 13.681], [5.095, 9.483, 16.118], [5.679, 8.206, 15.557], [10.543, 5.794, 16.762]]}, "notes_on_the_results": {"known_limit": "Where our DFT code holds a lanthanide's 4f shell in the core, it uses pslibrary's PAW files with an added f projector. That projector was set by agreement with VASP, so a repeat in VASP isn't wholly independent. "}, "run_times": ["melt and quench of 2 cells with the learned potential PET-MAD, 64 runs (170 atoms): 3,767 to 6,128 s each on 4 vCPUs (AMD EPYC).", "r²SCAN relaxation in our DFT code, 128 runs (170 atoms): 126 to 942 s each on 16 vCPUs (AMD EPYC, Intel Xeon).", "HSE06 single point in our DFT code, 4 runs (170 atoms): 458 to 932 s each on 16 vCPUs (AMD EPYC, Intel Xeon)."]}